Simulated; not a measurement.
{"formula": "Ba2CaPo3", "space_group": "P-3m1", "property": "refractive index and optical absorption", "method": {"name": "r²SCAN+rVV10 by independent particles, moved to HSE06's gap, without excitons, local fields, phonons or spin–orbit coupling", "program": "dft", "known_error": "In our tests on 54 crystals with direct gaps over 1.2 eV, it missed the refractive index measured below the gap by 3% on average, while Abbe numbers were about a quarter too high, and absorption near the edge was often only half the measured."}, "notes": ["The onsets share the error of HSE06's gap. We have no test against measurement on compounds of Po or At, and in our tests on 56 of Tl, Pb or Bi, HSE06 without spin–orbit coupling missed the measured gap by 0.5 eV on average, and was usually too wide.", "The remaining notes are on the crystal's structure and ground state.", "Nearly all the compounds of Po from which the hull is built are copies of like elements' compounds, so a missing competing phase is likelier than usual.", "Without spin–orbit coupling, the gap in r²SCAN+rVV10 of a compound of Pb, Bi or Po can be far wider than the real one, as it is in PbTe and Bi₂Te₃.", "With spin–orbit coupling a gap in r²SCAN+rVV10 is usually too narrow, so it needn't be nearer the real one than the gap without."], "caution": "Some of these results are doubtful; see the notes after them.", "structure": {"cell": {"a": 4.898, "c": 12.031}, "sites": [["Ba", "2d", "1/3", "2/3", 0.3231], ["Ca", "1a", 0, 0, 0], ["Po", "1b", 0, 0, 0.5], ["Po", "2d", "1/3", "2/3", 0.8547]], "relaxed_in": "r²SCAN+rVV10", "starting_structure": "a guess, made by putting other elements into another crystal's structure, with its cell estimated from like compounds, by learned potentials and a fit to DFT's volumes"}, "values": {"refractive_index_at_long_wavelengths": 2.57, "electronic_permittivity": 6.6, "refractive_index_at_589_nm": 2.94, "refractive_index_at_589_nm_by_polarisation": {"across c": 2.92, "along c": 2.97}, "birefringence_at_long_wavelengths": 0.015, "birefringence_at_589_nm": 0.042, "abbe_number": null, "onset_of_direct_absorption_at_1_per_μm_eV": 2.44, "onset_above_band_gap_eV": 0.5, "onset_of_direct_absorption_at_10_per_μm_eV": 2.58, "direct_absorption_at_589_nm_per_μm": 0, "efficiency_of_an_ideal_solar_cell_0.5_μm_thick_by_direct_absorption_percent": 10.3}, "ground_state": {"method": "r²SCAN+rVV10", "program": "dft", "energy_above_hull_meV_per_atom": 19, "magnetic_order": "none"}, "notes_on_the_results": {"notes": ["Every transition is moved up by 0.15 eV, which makes the least direct gap 2.44 eV, as in HSE06. The band gap in HSE06 is 1.95 eV, and without phonons nothing is absorbed between the two.", "The transition across r²SCAN+rVV10's least direct gap, at M, is allowed: its Kane energy 2|p|²/m is 1.95 eV, as a mean over polarisations (0.95 across c and 4.0 along c). Another strong transition lies only 0.05 eV higher, and isn't counted.", "The polarisations' onsets lie close together: their spread, from where one reaches 1 per μm to where all do, is 0.01 eV.", "Up to 9 eV, the mean ε₂, smoothed by 0.1 eV, has a peak of 9.8 at 4.9 eV.", "The mean index rises by 0.6084 from 656 to 486 nm, for an Abbe number of 3.2, which doesn't count, since the crystal absorbs at or near those wavelengths.", "Sunlight (AM1.5G) offers 15.8 mA/cm² above the band gap of 1.95 eV, of which a film 500 nm thick on a mirror, with no reflection at its front, absorbs 6.8 by direct transitions. With only the radiative loss of a perfect absorber with that gap, a film's efficiency would be 10.3%. With so indirect a gap a real film also absorbs with a phonon's help, as silicon does, and could be far more efficient.", "Spin–orbit coupling, which is left out, narrows the least direct gap by 0.78 eV, and may move the onsets by as much. The absorption at 589 nm could then be much stronger. A solar cell's efficiency could be far from this one."]}, "run_times": {"this_property": ["HSE06 single point with band energies (6 atoms, 50 k-points, bands at 1 k-point): 25 s on 16 vCPUs (Intel Xeon).", "r²SCAN+rVV10 single point with independent-particle optics, 2 runs (6 atoms, 72 k-points): 24 s (1 k-point for the optics, 29 empty bands) and 7.7 min (57 empty bands, k·p interpolation between the k-points) on 4 vCPUs (Intel Xeon).", "Together these used 39 vCPU-minutes."]}}